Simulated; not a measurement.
{"formula": "Sn2SbSe6", "space_group": "C2/m", "property": "relaxed structure and formation energy", "method": {"name": "r²SCAN+rVV10", "program": "dft", "known_error": "On layered crystals in our tests, it missed measured formation enthalpies by 0.08 eV per atom and volumes by 1.9% on average. Its competing phases and elements may have used any of our builds. Put on one zero, their energies agreed within 0.13 meV per atom in nine of ten, but about one magnetic run in fifty ended in another state."}, "notes": ["A learned potential took the relaxation's first steps, and DFT finished it. No distortion of lower symmetry was looked for, except any that an order of spins or orbitals brings, so the crystal may be unstable against one.", "The values with spin–orbit coupling rest on a further run, with no atom moved. All the others leave it out.", "The hull is built from a list of measured and predicted phases of these elements, in the same method. Most of those were relaxed by a learned potential and then loosely by DFT, which in a few left the potential's cell as it was.", "The states at the Fermi level are averaged over about 0.1 eV.", "A label such as Se1 counts that element's sites, in the structure's order.", "The formation energy is relative to grey Sn, rhombohedral Sb and trigonal Se.", "Our list of phases has no other structure of this formula, so none was compared."], "structure": {"cell": {"a": 16.845, "b": 3.814, "c": 7.611, "beta": 102.84}, "sites": [["Sn", "4i", 0.3325, 0, 0.6647], ["Sb", "2a", 0, 0, 0], ["Se", "4i", 0.1689, 0, 0.0827], ["Se", "4i", 0.1675, 0, 0.5884], ["Se", "4i", 0.499, 0, 0.7365]], "relaxed_in": "r²SCAN+rVV10", "before_relaxation": {"source": "a calculated one from the Alexandria database", "space_group": "C2/m", "cell": {"a": 17.799, "b": 3.863, "c": 8.063, "beta": 106.83}, "sites": [["Sn", "4i", 0.3325, 0, 0.6646], ["Sb", "2a", 0, 0, 0], ["Se", "4i", 0.1646, 0, 0.0926], ["Se", "4i", 0.1717, 0, 0.58], ["Se", "4i", 0.4946, 0, 0.747]]}}, "values": {"formation_energy_eV_per_atom": -0.355, "energy_above_hull_meV_per_atom": 21, "cohesive_energy_eV_per_atom": 3.24, "band_gap_eV": 0.0, "states_at_fermi_level_per_eV_per_atom": 0.2, "unenhanced_sommerfeld_coefficient_mJ_per_K2_per_mol_of_atoms": 0.46, "density_g_per_cm3": 5.8, "volume_Å3_per_atom": 26.49, "magnetic_order": "none", "formation_energy_with_spin_orbit_eV_per_atom": -0.35, "band_gap_with_spin_orbit_eV": 0.0, "states_at_fermi_level_with_spin_orbit_per_eV_per_atom": 0.2, "dimensions_of_bonding": 2, "is_polar": false, "nearest_neighbours_Å": {"Sn–Se": 2.71, "Sb–Se": 2.76}, "neighbours": {"Sn": "6 Se (5 at 2.71 and 1 at 2.74 Å) [SnSe₆ octahedron]", "Sb": "6 Se (4 at 2.76 and 2 at 2.77 Å) [SbSe₆ octahedron]", "Se1": "2 Sn at 2.71 Å and 1 Sb at 2.77 Å", "Se2": "3 Sn at 2.71 Å", "Se3": "1 Sn at 2.74 Å and 2 Sb at 2.76 Å"}, "shortest_distances_of_other_pairs_Å": {"Sn–Sn": 3.81, "Sb–Sb": 3.81, "Sn–Sb": 3.86}, "lowest_mixture_of_other_formulas": [{"formula": "SnSe2", "space_group": "P-3m1", "share_of_atoms": 0.667, "formation_energy_eV_per_atom": -0.443, "structure_is_from": "the Materials Project"}, {"formula": "SbSe2", "space_group": "C2/m", "share_of_atoms": 0.333, "formation_energy_eV_per_atom": -0.242, "structure_is_by_analogy": true}], "energy_above_that_mixture_meV_per_atom": 21}, "notes_on_the_results": {"notes": ["Through its 6 Se, Sn shares edges with 4 Sn and 2 Sb. Through its 6 Se, Sb shares edges with 4 Sn and 2 Sb.", "The strongest bonds, judged by their lengths, form layers, and the shortest contact between those is Se–Se at 3.61 Å.", "No moments survive from a start with parallel spins."]}, "run_times": {"relaxation_and_ground_state": ["The learned potential PET-MAD, first guess at the structure, which DFT may not use (9 atoms): 10 s on 4 vCPUs (Intel Xeon).", "r²SCAN+rVV10 single point, 2 runs (9 atoms): 12 s (36 k-points, spin-polarised) and 14 s (162 k-points, light settings) on 4 vCPUs (AMD EPYC).", "r²SCAN+rVV10 single point (9 atoms, 162 k-points, spin-polarised, light settings): 11 s on 16 vCPUs (AMD EPYC).", "r²SCAN+rVV10 relaxation, 2 runs (9 atoms): 16 s (160 k-points, 7 steps) and 19 s (392 k-points, 5 steps) on 16 vCPUs (AMD EPYC).", "r²SCAN+rVV10 single point with band energies (9 atoms, 200 k-points, bands at 282 k-points): 14 s on 16 vCPUs (AMD EPYC).", "r²SCAN+rVV10 single point with density of states (9 atoms, 96 k-points, 768-point k-mesh for the density of states): 15 s on 16 vCPUs (AMD EPYC).", "r²SCAN+rVV10+SOC single point with density of states (9 atoms, 96 k-points, 768-point k-mesh for the density of states): 34 s on 16 vCPUs (AMD EPYC).", "Together these used 31 vCPU-minutes."]}}